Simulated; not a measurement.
{"formula": "CaVO3", "space_group": "P-1", "property": "magnetic ordering temperature, exchange couplings and magnons", "method": {"name": "r²SCAN+U (U = 1 eV on V) fit to collinear orders' energies, with a classical Monte Carlo", "program": "The DFT code and UppASD 6.0.2", "known_error": "On oxides and fluorides with a U it was mostly too low, and came within a quarter of the measured ordering temperature for 7 of 9 in our first test but only 1 of 11 in a second, where it gave 0.1 to 2 times the measured one, and it was far too high for a ferromagnetic iodide."}, "notes": ["These values belong to the calculated collinear order, which may well not be the real one, and another order would have others.", "The couplings are from the energies of collinear orders, with the relaxed crystal held. 16 runs were made, in cells of up to 20 atoms. The k-meshes have 48 to 100 points.", "The Curie–Weiss temperature is much rougher than an ordering temperature, and can have the wrong sign where couplings compete.", "A coupling's neighbours are the number of such pairs that an atom of its first site has, on average.", "With the same couplings, quantum spins S would have mean-field and Curie–Weiss temperatures (S + 1)/S times as large as these classical ones.", "With a U the couplings and magnons may still be too strong. Classical spins order too low, which can hide that in the temperature.", "The remaining notes are on the crystal's structure and ground state.", "r²SCAN+U can choose the wrong magnetic order, or give one to a crystal that really has none.", "A U can give moments to a compound with one d electron that really has none, as it does the metal SrVO₃, and VO₂, whose ions really pair."], "caution": "The crystal's structure or ground state is in some doubt; see the notes after the results.", "structure": {"cell": {"a": 5.181, "b": 5.254, "c": 5.745, "alpha": 62.97, "beta": 65.97, "gamma": 61.8}, "sites": [["Ca", "2i", 0.1436, 0.1322, 0.0939], ["V", "2i", 0.3544, 0.3322, 0.4599], ["O", "2i", 0.0826, 0.4678, 0.2763], ["O", "2i", 0.3088, 0.9367, 0.7155], ["O", "2i", 0.4925, 0.6859, 0.274]], "relaxed_in": "r²SCAN+U (U = 1 eV on V)", "starting_structure": "a calculated one from the Alexandria database"}, "values": {"curie_temperature_K": 30, "mean_field_temperature_K": 78, "curie_weiss_temperature_K": 78, "model_keeps_the_order": true, "magnon_bandwidth_meV": 77, "spin_wave_stiffness_meV_Å2": 29, "exchange_stiffness_pJ_per_m": 0.2, "mean_spins_with_what_they_induce_μB": {"V": 1.0}, "chief_couplings": [{"pair": "V–V", "distance_Å": 2.97, "neighbours": 1, "J_meV": 11.7}, {"pair": "V–V", "distance_Å": 3.07, "neighbours": 1, "J_meV": 3.0}, {"pair": "V–V", "distance_Å": 3.17, "neighbours": 1, "J_meV": 4.4}, {"pair": "V–V", "distance_Å": 4.57, "neighbours": 1, "J_meV": 0.16}, {"pair": "V–V", "distance_Å": 5.18, "neighbours": 2, "J_meV": 0.21}, {"pair": "V–V", "distance_Å": 5.25, "neighbours": 2, "J_meV": 0.07}, {"pair": "V–V", "distance_Å": 5.36, "neighbours": 2, "J_meV": 0.18}]}, "ground_state": {"method": "r²SCAN+U", "program": "dft", "energy_above_hull_meV_per_atom": 65, "magnetic_order": "ferromagnetic", "kind_of_order_is_decided_in_this_method": false}, "notes_on_the_results": {"notes": ["They are fitted to E = −Σ J e·e over pairs of unit vectors, so a positive J favours parallel spins. There are 7 couplings, out to 5.4 Å, which take in those of longer bonds. The fit misses the energies by 0.05 meV per spin, where those energies span 19 meV per spin.", "All of one atom's couplings add up to: V +20.2 meV.", "In the model this order is stable against every small turn, so no spiral, canting or other order lies lower.", "The magnons are from linear spin-wave theory without anisotropy. Their stiffness is the geometric mean of three principal values that run from 3.8 to 110 meV Å².", "The remaining notes are on the crystal's structure and ground state.", "The crystal lies 65 meV per atom above another structure of this formula, one from the Materials Project in space group P2_1/c.", "The magnetic order is undecided, since the lowest states are too close to rank with confidence.", "The gap depends on the order: in r²SCAN+U and on the same k-points, another state, with opposed spins and no net moment, has a gap that is 0.12 eV wider."]}, "run_times": {"this_property": ["r²SCAN+U single point, 2 runs (10 atoms, 100 k-points, spin-polarised): 17 to 24 s each on 4 vCPUs (AMD EPYC).", "r²SCAN+U single point, 14 runs (20 atoms, 48 k-points, spin-polarised): 9 to 14 s each on 16 vCPUs (AMD EPYC), summing to 2.6 min.", "UppASD, classical Heisenberg Monte Carlo temperature scan with the model's ground state and spin waves (2 spins and 10 couplings per cell, supercells of some thousands of spins): 21 s on 16 vCPUs (AMD EPYC).", "Together these used 50 vCPU-minutes."]}}